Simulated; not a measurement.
{"formula": "HfZr2Zn2", "space_group": "P4/mbm", "property": "optical response and colour of a metal", "method": {"name": "r²SCAN", "program": "dft", "known_error": "In our tests on 21 metals, its reflectance near 633 nm missed the measured one by 4 percentage points in the median, but by 19 to 28 in copper, TiN and AuAl₂, and in an earlier test by 38 in VN."}, "notes": ["The spectrum is that of independent particles, without local fields or spin–orbit coupling. The free electrons' damping isn't calculated, but taken as 0.1 eV. The transitions between bands are smeared by 0.1 eV, and their lifetimes, which would smooth peaks and dips, are left out.", "A reflectance is a flat surface's at normal incidence, and the colour is that of its mirror reflection in daylight. They and ε are means over polarisations. The film is free-standing and has that mean ε, and the sunlight is AM1.5G. The sphere is far smaller than the wavelength, and a value for a range is a mean over photon energy.", "These are the figures of the magnetic order that is given, and can change much with that order. The plasma energy and colour can be far off if the moments are false.", "The lowest plasmon is taken as the first energy at which ε₁ rises through zero with an ε₂ under 2, or under 5 if that zero is sharp. The strongest peak of energy loss can lie far higher. Over 8 eV ε₁ often grazes zero, so the plasmon can be many eV wide, and another zero could have counted. Its energy hasn't been tested against measurement."], "caution": "The crystal's structure or ground state is in some doubt; see the notes after the results.", "values": {"unscreened_plasma_energy_of_free_electrons_eV": 3.57, "least_unscreened_plasma_energy_over_polarisations_eV": 2.62, "polarisation_of_plasmon_and_onset": "along c", "lowest_plasmon_eV": 16.3, "interband_onset_eV": null, "reflectance_percent": {"450 nm": 36, "550 nm": 40, "633 nm": 48, "650 nm": 49}, "permittivity_at_633_nm": {"ε1": -1.9, "ε2": 11}, "interband_ε2": {"0.5 eV": 70, "0.75 eV": 39, "1 eV": 30, "1.25 eV": 20, "1.5 eV": 13, "2 eV": 11, "3 eV": 10, "5 eV": 8.8}, "plasmonic_quality_−ε1/ε2_at_633_nm": 0.17, "colour_CIELAB": {"L*": 71, "a*": 6, "b*": 6, "C*": 8}, "sunlight_absorbed_by_an_opaque_piece_percent": 44, "daylight_through_a_10_nm_film_percent": 43, "width_of_hyperbolic_range_eV": 0.0, "absorption_of_a_small_sphere_in_water_um2_per_um3": {"400 to 700 nm": 21, "700 to 1350 nm": 7.4}, "mean_interband_ε2_from_800_to_2500_nm": 31}, "structure": {"cell": {"a": 7.568, "c": 3.409}, "sites": [["Hf", "2a", 0, 0, 0], ["Zr", "4h", 0.1772, 0.6772, 0.5], ["Zn", "4g", 0.3797, 0.8797, 0]], "relaxed_in": "r²SCAN", "starting_structure": "a calculated one from the Alexandria database"}, "ground_state": {"method": "r²SCAN", "program": "dft", "energy_above_hull_meV_per_atom": 75, "magnetic_order": "ferromagnetic", "kind_of_order_is_decided_in_this_method": false}, "notes_on_the_results": {"notes": ["The free electrons' plasma energy is 3.57 eV (2.6 across c and 4.9 along c). The plasmon is given for light polarised along c, where the crystal conducts best. That polarisation's ε₁ first rises through zero at 2.63 eV, but with an ε₂ of 8.7 that is too damped to count as a plasmon. The lowest zero that is sharp, or has little loss, is the plasmon at 16.30 eV.", "Up to 8 eV, the mean ε₂ of the transitions between bands has a local peak of 11 at 4.0 eV. For light polarised along c, the ε₂ of the transitions between bands is already over 1 at 0.3 eV, the lowest energy that is looked at, so no onset is given. A clear window, in which it stays under 1 just above the plasmon, is looked for only where the plasmon lies under 5 eV.", "At 633 nm, by axis, ε is −0.22 + 11i across c and −5.2 + 10i along c. Depending on the polarisation, it reflects 45% across c and 56% along c, a contrast of 11 points.", "The absorption of a small sphere of it in water has no strong, clear peak between 0.5 and 5 eV, but rises to 55 μm² per μm³ by 5 eV. The sphere's plasmon needs ε₁ near −3.5 and a small ε₂.", "From 6.55 eV to 7.32 eV, ε₁ is negative for one polarisation and positive for another, and that is the widest of several such stretches. But to count as hyperbolic it has to be larger in size than ε₂ in both, and no such range is 0.05 eV wide. Within that stretch it comes nearest at 6.71 eV, where ε is 1.6 + 6.2i across c and −2.0 + 7.5i along c.", "The remaining notes are on the crystal's structure and ground state.", "The magnetic order is undecided, since the lowest states are too close to rank with confidence. DFT often gives a metal weak moments that the real one lacks, so this one's may not be real."]}, "run_times": {"this_property": ["r²SCAN single point with independent-particle optics (10 atoms, 450 k-points, 225-point k-mesh for the optics, 167 bands, k·p interpolation between the k-points, spin-polarised): 69 s on 16 vCPUs (Intel Xeon)."]}}